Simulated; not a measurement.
{"formula": "Zr2Zn2GaAl", "space_group": "P-6m2", "property": "relaxed structure and formation energy", "method": {"name": "r²SCAN", "program": "dft", "known_error": "On alloys and other crystals with few anions or none in our tests, it missed measured formation enthalpies by 0.05 eV per atom and volumes by 1.5% on average. Its competing phases and elements may have used any of our builds. Put on one zero, their energies agreed within 0.13 meV per atom in nine of ten, but about one magnetic run in fifty ended in another state."}, "notes": ["A learned potential took the relaxation's first steps, and DFT finished it. No distortion of lower symmetry was looked for, except any that an order of spins or orbitals brings, so the crystal may be unstable against one.", "The hull is built from a list of measured and predicted phases of these elements, in the same method. Most of those were relaxed by a learned potential and then loosely by DFT, which in a few left the potential's cell as it was.", "In our tests the cohesive energies of 22 transition metals missed by 0.4 eV per atom on average, and a compound carries its elements' errors in proportion.", "The states at the Fermi level are averaged over about 0.1 eV.", "A label such as Zn1 counts that element's sites, in the structure's order.", "Our list of phases has no other structure of this formula, so none was compared."], "structure": {"cell": {"a": 4.29, "c": 6.493}, "sites": [["Zr", "2g", 0, 0, 0.25], ["Zn", "1c", "1/3", "2/3", 0], ["Zn", "1f", "2/3", "1/3", 0.5], ["Ga", "1d", "1/3", "2/3", 0.5], ["Al", "1e", "2/3", "1/3", 0]], "relaxed_in": "r²SCAN", "before_relaxation": {"source": "a calculated one from the Open Quantum Materials Database", "space_group": "P-6m2", "cell": {"a": 4.312, "c": 6.541}, "sites": [["Zr", "2g", 0, 0, 0.2498], ["Zn", "1c", "1/3", "2/3", 0], ["Zn", "1f", "2/3", "1/3", 0.5], ["Ga", "1d", "1/3", "2/3", 0.5], ["Al", "1e", "2/3", "1/3", 0]]}}, "values": {"formation_energy_eV_per_atom": -0.526, "energy_above_hull_meV_per_atom": 12, "cohesive_energy_eV_per_atom": 3.99, "band_gap_eV": 0.0, "states_at_fermi_level_per_eV_per_atom": 0.35, "unenhanced_sommerfeld_coefficient_mJ_per_K2_per_mol_of_atoms": 0.82, "density_g_per_cm3": 6.58, "volume_Å3_per_atom": 17.25, "magnetic_order": "none", "dimensions_of_bonding": 3, "is_polar": false, "nearest_neighbours_Å": {"Zn–Al": 2.48, "Zn–Ga": 2.48, "Zr–Zn": 2.96}, "neighbours": {"Zr": "6 Zn at 2.96 Å, 3 Ga at 2.96 Å, 3 Al at 2.96 Å and 2 Zr at 3.25 Å", "Zn1": "3 Al at 2.48 Å and 6 Zr at 2.96 Å", "Zn2": "3 Ga at 2.48 Å and 6 Zr at 2.96 Å", "Ga": "3 Zn at 2.48 Å and 6 Zr at 2.96 Å", "Al": "3 Zn at 2.48 Å and 6 Zr at 2.96 Å"}, "lowest_mixture_of_other_formulas": [{"formula": "ZrZnAl", "space_group": "Imma", "share_of_atoms": 0.5, "formation_energy_eV_per_atom": -0.517, "structure_is_by_analogy": true}, {"formula": "ZrZnGa", "space_group": "Pnma", "share_of_atoms": 0.5, "formation_energy_eV_per_atom": -0.561, "structure_is_by_analogy": true}], "energy_above_that_mixture_meV_per_atom": 12}, "notes_on_the_results": {"notes": ["The formation energy is relative to ω-Zr (lower in r²SCAN than its usual form), hcp Zn, α-Ga and fcc Al.", "No lower state came from starting with parallel spins."]}, "run_times": {"relaxation_and_ground_state": ["The learned potential PET-MAD, first guess at the structure, which DFT may not use (6 atoms): 12 s on 4 vCPUs (AMD EPYC).", "r²SCAN single point, 5 runs (6 atoms): from 5 s (384 k-points, light settings) to 13 s (1,152 k-points) on 4 vCPUs (AMD EPYC), summing to 49 s.", "r²SCAN relaxation (6 atoms, 486 k-points, 5 steps): 12 s on 4 vCPUs (AMD EPYC).", "r²SCAN single point with band energies (6 atoms, 486 k-points, bands at 174 k-points): 14 s on 4 vCPUs (AMD EPYC).", "Together these used 5.8 vCPU-minutes."]}}